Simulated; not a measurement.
{"formula": "CaZn2", "space_group": "P6/mmm", "property": "electric field gradients and quadrupole couplings", "method": {"name": "r²SCAN", "program": "dft", "known_error": "In our tests on 74 crystals, 83 quadrupole couplings of various elements lay typically 10% from the measured ones, and within 25% four times in five, though small ones can be far off."}, "notes": ["The gradients are for atoms at rest. Vzz is the tensor's principal value of largest size. A coupling is the size of eQVzz/h, for the isotope's tabulated quadrupole moment Q (Stone, IAEA, INDC(NDS)-0833, 2021)."], "caution": "Some of these results are doubtful; see the notes after them.", "structure": {"cell": {"a": 4.431, "c": 3.794}, "sites": [["Ca", "1a", 0, 0, 0], ["Zn", "2d", "1/3", "2/3", 0.5]], "relaxed_in": "r²SCAN", "starting_structure": "a calculated one from the Alexandria database"}, "values": {"sites": {"Ca": {"Vzz_1e21_V_per_m2": -0.93, "asymmetry": 0.0, "isotope": "43Ca", "quadrupole_coupling_size_MHz": 0.922, "highest_NQR_line_MHz": 0.198}, "Zn": {"Vzz_1e21_V_per_m2": 7.61, "asymmetry": 0.0, "Vzz_axis": "along c", "isotope": "67Zn", "quadrupole_coupling_size_MHz": 22.5, "highest_NQR_line_MHz": 6.74}}}, "ground_state": {"method": "r²SCAN", "program": "dft", "energy_above_hull_meV_per_atom": 28, "magnetic_order": "none"}, "notes_on_the_results": {"notes": ["At Ca, a coarser mesh of k-points may change the gradient by up to a quarter, or by 0.04 × 10²¹ V/m² where it is small.", "The remaining notes are on the crystal's structure and ground state.", "The crystal lies 28 meV per atom above another structure of this formula, one from the Materials Project in space group Imma."]}, "run_times": {"this_property": ["r²SCAN single point with electric field gradients (3 atoms, 18,125 k-points): 9 s on 16 vCPUs (AMD EPYC).", "r²SCAN single point with electric field gradients (3 atoms, 7,942 k-points): 14 s on 4 vCPUs (AMD EPYC).", "Together these used 3.3 vCPU-minutes."]}}